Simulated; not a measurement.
{"series": "Ions by the loss of Cp from MCp(NMe2), in the gas", "what_changes": "the central atom, M", "about": "These values are gathered from the members' own records, and the series may have further members that aren't given here. A pair of members is compared in the methods that have both. The methods disagree on it if two put it in opposite orders, each by more than any stated margin, and it's otherwise too close to tell if one is within that margin. Signs are counted likewise. A percentage is null where the mean size is within the margin. Agreement between methods doesn't show that they're right.", "quantities": [{"quantity": "the threshold at 0 K of dissociative attachment, with the electron on what is lost, in eV", "methods_and_checks": ["A threshold is the least energy that an electron has to bring for the parts at rest, with no barrier or resonance calculated, and a negative one means that the step gives out energy. Single points in PySCF, in a triple-zeta basis with diffuse functions (quadruple zeta for CCSD(T)), on ωB97X-D3(BJ) structures, with a shared spin–orbit shift and, unless the value is vertical, zero-point energy. A member may never have been made. Each ion has the lowest form that any start reached. Other isomers weren't searched for, and may lie lower. Thresholds of attachment aren't checked against measurements."], "members": [{"member": "e⁻ + TiCp(NMe2) → Ti(NMe2) + Cp⁻", "note": "The doublet of Ti(NMe2) lies too close to its quartet to be sure of its spin.", "ωB97M-V": 2.59, "PBE0-D3(BJ)": 2.52, "r²SCAN-D4": 2.51, "B2GP-PLYP-D3(BJ)": 2.62, "CCSD(T)": 2.81}, {"member": "e⁻ + ZrCp(NMe2) → Zr(NMe2) + Cp⁻", "note": "The methods disagree on the spin of Zr(NMe2): the quartet is lower in r²SCAN-D4, by up to 0.06 eV. The relaxed Zr(NMe2) is taken as the doublet in every method.", "ωB97M-V": 2.59, "PBE0-D3(BJ)": 2.84, "r²SCAN-D4": 2.79, "B2GP-PLYP-D3(BJ)": 2.73, "CCSD(T)": 2.59}, {"member": "e⁻ + HfCp(NMe2) → Hf(NMe2) + Cp⁻", "note": "In ωB97M-V, HfCp(NMe2) is a mixture of spins (⟨S²⟩ is 0.33, against 0.00 for a pure singlet), and no energy is corrected for that.", "ωB97M-V": 2.4, "PBE0-D3(BJ)": 2.43, "r²SCAN-D4": 2.48, "B2GP-PLYP-D3(BJ)": 2.42, "CCSD(T)": 2.36}], "agreement": {"margin": 0.05, "all methods": {"on_each_member's_sign": {"agree": 3, "disagree": 0}, "on_each_pair's_order": {"agree": 1, "disagree": 1, "too_close_to_tell": 1}}, "PBE0-D3(BJ) against ωB97M-V": {"on_each_member's_sign": {"agree": 3, "disagree": 0}, "on_each_pair's_order": {"agree": 2, "disagree": 0, "too_close_to_tell": 1}, "mean_difference": 0.07, "mean_absolute_difference_as_percent_of_the_mean_size": 4.6, "mean_absolute_difference_in_changes_between_members_as_percent_of_their_mean_size": 168.4}, "r²SCAN-D4 against ωB97M-V": {"on_each_member's_sign": {"agree": 3, "disagree": 0}, "on_each_pair's_order": {"agree": 1, "disagree": 0, "too_close_to_tell": 2}, "mean_difference": 0.0667, "mean_absolute_difference_as_percent_of_the_mean_size": 4.7, "mean_absolute_difference_in_changes_between_members_as_percent_of_their_mean_size": 147.4}, "B2GP-PLYP-D3(BJ) against ωB97M-V": {"on_each_member's_sign": {"agree": 3, "disagree": 0}, "on_each_pair's_order": {"agree": 2, "disagree": 0, "too_close_to_tell": 1}, "mean_difference": 0.0633, "mean_absolute_difference_as_percent_of_the_mean_size": 2.5, "mean_absolute_difference_in_changes_between_members_as_percent_of_their_mean_size": 63.2}, "CCSD(T) against ωB97M-V": {"on_each_member's_sign": {"agree": 3, "disagree": 0}, "on_each_pair's_order": {"agree": 2, "disagree": 0, "too_close_to_tell": 1}, "mean_difference": 0.06, "mean_absolute_difference_as_percent_of_the_mean_size": 3.4, "mean_absolute_difference_in_changes_between_members_as_percent_of_their_mean_size": 136.8}}}, {"quantity": "the threshold at 0 K of dissociative ionisation, in eV", "methods_and_checks": ["A threshold is the least energy that an electron has to bring for the parts at rest, with no barrier or resonance calculated, and a negative one means that the step gives out energy. Single points in PySCF, in a triple-zeta basis with diffuse functions (quadruple zeta for CCSD(T)), on ωB97X-D3(BJ) structures, with a shared spin–orbit shift and, unless the value is vertical, zero-point energy. A member may never have been made. Each ion has the lowest form that any start reached. Other isomers weren't searched for, and may lie lower. The check that follows covers only the members that are marked as within it. On 16 measured thresholds of dissociative ionisation (of halomethanes, three hydrides and three carbonyls), ωB97M-V is off by a mean of 0.25 eV (2.1%), which passes the limit of 3% that was set beforehand, as do its trends."], "members": [{"member": "e⁻ + TiCp(NMe2) → Ti(NMe2)⁺ + Cp + 2 e⁻", "note": "ωB97M-V is 0.35 eV from CCSD(T) for this value, so the main value is unsure. In B2GP-PLYP-D3(BJ), Ti(NMe2)⁺ slid away from the electronic state that it started in.", "ωB97M-V": 10.18, "PBE0-D3(BJ)": 10.15, "r²SCAN-D4": 10.06, "B2GP-PLYP-D3(BJ)": 10.34, "CCSD(T)": 10.54}, {"member": "e⁻ + ZrCp(NMe2) → Zr(NMe2)⁺ (rearranged) + Cp + 2 e⁻", "note": "Zr(NMe2)⁺ has 1 new Zr–C contact at a bonding distance (2.59 Å) and 1 new Zr–H contact at a bonding distance (2.32 Å). So this value isn't comparable with an intact ion's.", "ωB97M-V": 10.11, "PBE0-D3(BJ)": 10.07, "r²SCAN-D4": 9.97, "B2GP-PLYP-D3(BJ)": 10.22, "CCSD(T)": 10.28}, {"member": "e⁻ + HfCp(NMe2) → Hf(NMe2)⁺ + Cp + 2 e⁻", "note": "In ωB97M-V, HfCp(NMe2) is a mixture of spins (⟨S²⟩ is 0.33, against 0.00 for a pure singlet), and no energy is corrected for that. In the reference determinant of CCSD(T), Hf(NMe2)⁺ is a mixture of spins (⟨S²⟩ is 0.42, against 0.00 for a pure singlet), which makes CCSD(T) less sure.", "ωB97M-V": 10.08, "PBE0-D3(BJ)": 10.06, "r²SCAN-D4": 10.05, "B2GP-PLYP-D3(BJ)": 10.05, "CCSD(T)": 10.1}], "agreement": {"margin": 0.05, "all methods": {"on_each_member's_sign": {"agree": 3, "disagree": 0}, "on_each_pair's_order": {"agree": 1, "disagree": 1, "too_close_to_tell": 1}}, "PBE0-D3(BJ) against ωB97M-V": {"on_each_member's_sign": {"agree": 3, "disagree": 0}, "on_each_pair's_order": {"agree": 2, "disagree": 0, "too_close_to_tell": 1}, "mean_difference": -0.03, "mean_absolute_difference_as_percent_of_the_mean_size": 0.3, "mean_absolute_difference_in_changes_between_members_as_percent_of_their_mean_size": 20.0}, "r²SCAN-D4 against ωB97M-V": {"on_each_member's_sign": {"agree": 3, "disagree": 0}, "on_each_pair's_order": {"agree": 1, "disagree": 0, "too_close_to_tell": 2}, "mean_difference": -0.0967, "mean_absolute_difference_as_percent_of_the_mean_size": 1.0, "mean_absolute_difference_in_changes_between_members_as_percent_of_their_mean_size": 110.0}, "B2GP-PLYP-D3(BJ) against ωB97M-V": {"on_each_member's_sign": {"agree": 3, "disagree": 0}, "on_each_pair's_order": {"agree": 2, "disagree": 0, "too_close_to_tell": 1}, "mean_difference": 0.08, "mean_absolute_difference_as_percent_of_the_mean_size": 1.0, "mean_absolute_difference_in_changes_between_members_as_percent_of_their_mean_size": 190.0}, "CCSD(T) against ωB97M-V": {"on_each_member's_sign": {"agree": 3, "disagree": 0}, "on_each_pair's_order": {"agree": 2, "disagree": 0, "too_close_to_tell": 1}, "mean_difference": 0.183, "mean_absolute_difference_as_percent_of_the_mean_size": 1.8, "mean_absolute_difference_in_changes_between_members_as_percent_of_their_mean_size": 340.0}}}, {"quantity": "the threshold at 0 K of dissociative attachment, with the electron on what remains, in eV", "methods_and_checks": ["A threshold is the least energy that an electron has to bring for the parts at rest, with no barrier or resonance calculated, and a negative one means that the step gives out energy. Single points in PySCF, in a triple-zeta basis with diffuse functions (quadruple zeta for CCSD(T)), on ωB97X-D3(BJ) structures, with a shared spin–orbit shift and, unless the value is vertical, zero-point energy. A member may never have been made. Each ion has the lowest form that any start reached. Other isomers weren't searched for, and may lie lower. Thresholds of attachment aren't checked against measurements."], "members": [{"member": "e⁻ + TiCp(NMe2) → Ti(NMe2)⁻ + Cp", "ωB97M-V": 3.6, "PBE0-D3(BJ)": 3.69, "r²SCAN-D4": 3.72, "B2GP-PLYP-D3(BJ)": 3.77, "CCSD(T)": 3.76}, {"member": "e⁻ + ZrCp(NMe2) → Zr(NMe2)⁻ + Cp", "note": "In the reference determinant of B2GP-PLYP-D3(BJ), Zr(NMe2)⁻ is a mixture of spins (⟨S²⟩ is 2.20, against 2.00 for a pure triplet), which makes B2GP-PLYP-D3(BJ) less sure.", "ωB97M-V": 3.95, "PBE0-D3(BJ)": 4.01, "r²SCAN-D4": 3.9, "B2GP-PLYP-D3(BJ)": 4.24, "CCSD(T)": 3.99}], "agreement": {"margin": 0.05, "all methods": {"on_each_member's_sign": {"agree": 2, "disagree": 0}, "on_each_pair's_order": {"agree": 1, "disagree": 0}}, "PBE0-D3(BJ) against ωB97M-V": {"on_each_member's_sign": {"agree": 2, "disagree": 0}, "on_each_pair's_order": {"agree": 1, "disagree": 0}, "mean_difference": 0.075, "mean_absolute_difference_as_percent_of_the_mean_size": 2.0, "mean_absolute_difference_in_changes_between_members_as_percent_of_their_mean_size": 8.6}, "r²SCAN-D4 against ωB97M-V": {"on_each_member's_sign": {"agree": 2, "disagree": 0}, "on_each_pair's_order": {"agree": 1, "disagree": 0}, "mean_difference": 0.035, "mean_absolute_difference_as_percent_of_the_mean_size": 2.3, "mean_absolute_difference_in_changes_between_members_as_percent_of_their_mean_size": 48.6}, "B2GP-PLYP-D3(BJ) against ωB97M-V": {"on_each_member's_sign": {"agree": 2, "disagree": 0}, "on_each_pair's_order": {"agree": 1, "disagree": 0}, "mean_difference": 0.23, "mean_absolute_difference_as_percent_of_the_mean_size": 6.1, "mean_absolute_difference_in_changes_between_members_as_percent_of_their_mean_size": 34.3}, "CCSD(T) against ωB97M-V": {"on_each_member's_sign": {"agree": 2, "disagree": 0}, "on_each_pair's_order": {"agree": 1, "disagree": 0}, "mean_difference": 0.1, "mean_absolute_difference_as_percent_of_the_mean_size": 2.6, "mean_absolute_difference_in_changes_between_members_as_percent_of_their_mean_size": 34.3}}}]}